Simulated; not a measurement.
{"formula": "Tl2CdSnSe4", "space_group": "I-42m", "property": "a U for most anions' p and metals' d shells, and the gap", "method": {"name": "ACBN0, starting from the crystal as relaxed in r²SCAN+rVV10", "program": "Octopus 16.4; Quantum ESPRESSO 7.5", "run_in": "PBEsol+U by ACBN0", "as_run": ["Octopus calculated a U, less its J, for each shell below, from its own orbitals and occupations by ACBN0, self-consistently in PBEsol, without spin or spin–orbit coupling and with no atom moved."], "by_quantity": ["band gap: PBEsol with ACBN0's U's"], "in_general": "ACBN0 gives most anions' p shells and most metals' filled or filling d shells a U, from their Hartree–Fock energy, self-consistently in PBEsol without spin–orbit coupling. Its orbitals aren't orthogonalised, which can change gaps by 1 eV. A magnet starts from its ground state's order, and its orbitals' states aren't searched. On 67 crystals, four magnetic, our tests missed measured gaps by 0.5 eV on average, and by up to 2.4. Octopus calculates the U's and the bands, and Quantum ESPRESSO checks the gap with the same U's. Our own scripts read the gaps from them."}, "notes": ["Octopus calculated a U, less its J, for each shell below, from its own orbitals and occupations by ACBN0, self-consistently in PBEsol, without spin or spin–orbit coupling and with no atom moved.", "The band edges were sought on the k-mesh, and at the ground state's own edges and nearest valleys."], "values": {"band_gap_by_ACBN0_in_eV": 1.11, "mean_U_of_the_most_electronegative_anion's_p_shell_by_ACBN0_in_eV": 3.6}, "structure": {"cell": {"a": 8.045, "c": 6.885}, "sites": [["Tl", "4c", 0, 0.5, 0], ["Cd", "2a", 0, 0, 0], ["Sn", "2b", 0, 0, 0.5], ["Se", "8i", 0.1739, 0.1739, 0.2655]], "relaxed_in": "r²SCAN+rVV10", "starting_structure": "a calculated one, made by putting other elements into a structure from the Materials Project or the Crystallography Open Database and relaxing it with the learned potential PET-OMat"}, "notes_on_the_results": {"notes": ["Hubbard U: Cd 4d 6.74, Sn 4d 17.14, Tl 5d 13.91 and Se 4p 3.60 eV. No other shell gets one. A state counts towards a U by its share on that shell, so the U is smaller, often by half, where the shell's band mixes with another.", "Band gap: those U's give 1.11 eV (Quantum ESPRESSO, which checks it, gives 1.10 eV). It is indirect, and the least direct one is 1.13 eV. In plain PBEsol, on the same structure, the gap is 0.48 eV."]}, "run_times": {"this_calculation": ["Octopus, PBEsol ACBN0 self-consistent DFT+U ground state with a second run without U (8 atoms, 2×2×2 k-mesh, 40×40×40 real-space grid): 8.5 min on 16 vCPUs (AMD EPYC)."]}}